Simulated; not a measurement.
{"formula": "BaCaVF6", "space_group": "P-31c", "property": "magnetocrystalline anisotropy and orbital moments", "method": {"name": "r²SCAN with spin–orbit coupling, in the projected form, by second variation", "program": "dft", "known_error": "On insulators with first-row d³ or high-spin d⁵ ions in our tests, it missed the measured anisotropy by up to 0.35 meV per magnetic atom. On eight of those in the DFT code, second variation missed by up to 0.13 meV, which was half of that crystal's measured value, and gave the wrong sign for one with a tiny anisotropy. r²SCAN has no unique form for spins that can tilt. On 60 random magnets with small cells, in the DFT code but with older PAW data and coarser k-meshes, the spin–orbit part in its multicollinear form, which we trust less, differed from the projected form's by a median of 21%, and had the other sign for 6. In the projected form, second variation came within 10% of self-consistent runs for 56 of the 58 of those that had both."}, "notes": ["These values belong to the calculated collinear order, which may well not be the real one, and another order would have others.", "The anisotropy is for 0 K, and includes the dipolar energy. We haven't tested the orbital moments against measurements.", "The remaining notes are on the crystal's structure and ground state.", "In our tests on five chlorides and bromides, the gap in r²SCAN with a U was up to 1.5 eV too narrow. We have tested no fluoride, whose gap may be several eV too narrow.", "r²SCAN+U can choose the wrong magnetic order, or give one to a crystal that really has none."], "caution": "Some of these results are doubtful; see the notes after them.", "structure": {"cell": {"a": 5.714, "c": 11.057}, "sites": [["Ba", "2b", 0, 0, 0], ["Ca", "2c", "1/3", "2/3", 0.25], ["V", "2d", "2/3", "1/3", 0.25], ["F", "12i", 0.0205, 0.3722, 0.6445]], "relaxed_in": "r²SCAN+U (U = 1 eV on V)", "starting_structure": "a calculated one from the Alexandria database"}, "values": {"anisotropy_constant_MJ_per_m3": 0.0043, "anisotropy_energy_meV_per_magnetic_atom": 0.0042, "easy_axis": "c", "direction_is_clear_of_the_known_error": false, "spin_magnetisation_T": 0.22, "orbital_moments_μB": {"spins along c": {"V": -0.026}, "spins along [1 −1 0]": {"V": -0.026}}}, "ground_state": {"method": "r²SCAN+U", "program": "dft", "energy_above_hull_meV_per_atom": 70, "magnetic_order": "ferromagnetic", "kind_of_order_is_decided_in_this_method": false}, "notes_on_the_results": {"notes": ["Spin–orbit coupling is added to the collinear state by second variation. In r²SCAN the spin moments within atomic spheres are V 2.27 μB. This calculation leaves out the U, so its moments and gap differ from the ground state's. Without spin–orbit coupling, and on a rough k-mesh, the gap is about 1.8 eV.", "The easy axis comes out as c. Spins at right angles to it, along [1 −1 0], cost 0.0042 meV per magnetic atom more, so K = 0.0043 MJ/m³. K is less than semilocal functionals usually miss by in an insulator, so which direction is easier isn't settled.", "In meV per magnetic atom, the energy along [1 −1 0] less that along c is made of +0.0075 from spin–orbit coupling in second variation and −0.0033 from the dipolar fields between the atoms (without a sample's shape). Half the change in each element's spin–orbit energy is Ba +0.0000, Ca −0.0001, V +0.0069, F +0.0007. That splits what two elements cause together equally between them, and would add up to the first part if second order were exact.", "Orbital moments are means over a site's atoms, projected on orthogonalised (Löwdin) atomic orbitals, in second variation, and positive where parallel to the atom's spin.", "The anisotropy field 2|K|/M would be 0.048 T and the hardness 0.33, but no field, magnetic hardness or energy product is given as a value, since K's sign isn't settled.", "The dipolar part is summed over the spin density of the run without spin–orbit coupling. It leaves out each atom's field on itself, taking an atom to be all the points that lie nearest to it. With touching spheres as the atoms, it would be −0.0017 meV per magnetic atom, in place of −0.0033.", "In its projected form, r²SCAN sees the spin density only along the direction that is being tested, so a tilt of the spins away from that direction has no exchange field.", "The finest k-mesh has 256 points, with a smearing of 0.05 eV. The directions are compared by their free energies at that smearing. The PAW data and the cutoff, of 627 eV, are the defaults of the DFT code.", "The remaining notes are on the crystal's structure and ground state.", "The magnetic order is undecided, since the lowest states are too close to rank with confidence.", "The gap depends on the order: in r²SCAN+U and on the same k-points, another state, with opposed spins and no net moment, has a gap that is 0.10 eV wider."]}, "run_times": {"this_property": ["r²SCAN single point (18 atoms, 32 k-points, spin-polarised): 16 s on 4 vCPUs (Intel Xeon).", "NumPy and SciPy, dipolar sum over the spin density: 20 s on 4 vCPUs (Intel Xeon).", "r²SCAN single point with force-theorem magnetic anisotropy, continued from the converged state, 2 runs (18 atoms, 32 k-points, spin-polarised): 52 s and 2.0 min (256-point k-mesh for the non-self-consistent bands) on 4 vCPUs (Intel Xeon).", "Together these used 14 vCPU-minutes."]}}